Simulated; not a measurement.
{"formula": "RaPbI4", "space_group": "C2/m", "property": "spin–orbit splittings at the band edges", "method": {"name": "r²SCAN with spin–orbit coupling", "program": "dft", "known_error": "In our tests on 11 semiconductors with no atom heavier than tellurium, r²SCAN's split-off energies were typically 5% under the measured ones (in Carrier and Wei, arXiv:cond-mat/0403409), while its gaps are usually too narrow, and its spin splittings have had only one test against measurement (Sakano et al., arXiv:1205.3005)."}, "notes": ["The bands, and so the gap, were made self-consistent with spin–orbit coupling, with no atom moved.", "The crystal has an inversion, which with time reversal keeps every level twofold, so no band's spins are split.", "Coordinates of k are in the reciprocal axes of the conventional cell.", "The remaining notes are on the crystal's structure and ground state.", "Nearly all the compounds of Ra from which the hull is built are copies of like elements' compounds, so a missing competing phase is likelier than usual.", "Without spin–orbit coupling, the gap in r²SCAN+rVV10 of a halide of Tl or Pb is typically about 10% too narrow.", "With spin–orbit coupling a gap in r²SCAN+rVV10 is usually too narrow, so it needn't be nearer the real one than the gap without."], "structure": {"cell": {"a": 16.335, "b": 4.893, "c": 8.626, "beta": 122.56}, "sites": [["Ra", "2a", 0, 0, 0], ["Pb", "2d", 0, 0.5, 0.5], ["I", "4i", 0.1311, 0, 0.4881], ["I", "4i", 0.3661, 0, 0.0579]], "relaxed_in": "r²SCAN+rVV10", "starting_structure": "a guess, made by putting other elements into another crystal's structure, with its cell estimated from like compounds, by learned potentials and a fit to DFT's volumes"}, "values": {"r²SCAN_gap_without_the_coupling_eV": 2.95, "r²SCAN_gap_with_the_coupling_eV": 2.37, "valence_top_at": "near k = (0.03, 0.32, 0.05)", "conduction_bottom_at": "zone-boundary point k = (1, 0, 0)", "valence_spin_splitting_meV": 0, "valence_spin_splitting_coefficient_α_eV_Å": 0, "conduction_spin_splitting_meV": 0, "conduction_spin_splitting_coefficient_α_eV_Å": 0}, "ground_state": {"method": "r²SCAN+rVV10", "program": "dft", "energy_above_hull_meV_per_atom": 84, "magnetic_order": "none"}, "notes_on_the_results": {"notes": ["Without the coupling, neither edge is a threefold level that lies clear of the other bands, so no split-off energy is given."]}, "run_times": {"this_property": ["r²SCAN single point, 2 runs (6 atoms): 19 s (45 k-points) and 42 s (135 k-points) on 4 vCPUs (Intel Xeon).", "r²SCAN single point with band energies, 3 runs (6 atoms, 45 k-points): from 19 s (bands at 26 k-points) to 52 s (bands at 91 k-points) on 4 vCPUs (Intel Xeon), summing to 95 s.", "r²SCAN+SOC single point with band energies (6 atoms, 45 k-points, with a search for the band edges over many further k-points): 6.4 min on 16 vCPUs (Intel Xeon).", "Together these used 1.9 vCPU-hours."]}}